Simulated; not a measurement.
{"material": "amorphous SiO₂/largely crystalline HfO₂ with an oxide layer of 75% Gd and 25% Be", "family": "dipole layers between amorphous silica and largely crystalline hafnia", "design": {"dopant": "Be", "codopant": "Gd", "share": 75}, "added_cations_1e14_per_cm2": {"Be": 1.81, "Gd": 5.44}, "method": "Learned potentials made this structure. NEP89 quenched the two films, and PET-MAD relaxed them, and then, with every mass set to 25 u, melted the middle of the stack at 5000 K, held it at 3200 K for 4.5 ps, cooled it to 1400 K in 9 ps and then to 100 K, and relaxed it. r²SCAN in VASP at 420 eV (PAW, Γ point, dipole correction) then relaxed it for up to 12 steps, towards 0.12 eV/Å. Atoms tagged 0 stayed where the potentials put them, and those tagged 2 moved as one body. A threshold shift is the vacuum step of a blank, which is the same stack with a layer of HfO₂, less this stack's. The learned potential is poor for open 4f shells, so it melted Y in place of Gd, and only the DFT relaxation tells the two apart. There Gd is trivalent, with its 4f electrons held in the core, so their levels are left out of the gap. Our DFT code has no PAW file of Eu, Gd or Yb with 4f in the core, so VASP calculated these cells. The undoped ones are our DFT code's.", "check_against_measurements": "This method missed its check: for six elements, differences between mean shifts were 0.32 V off, where 0.25 was allowed and predicting no change gives 0.44. That supports a large change's direction, and not its size. The other quantities are unchecked. No measured shift was compared for Be. Measured with Gd alone, in other stacks: about −0.35 V from a cap of unknown dose, though +0.11 V without the gate's silicon overlayer (Caraveo-Frescas et al., Applied Physics Letters, 2012).", "limits": "There is no silicon channel, gate metal or fixed charge, and the layer was put at the interface by hand. The potentials have no explicit long-range electrostatics. PET-MAD's energies favour large dipoles more than r²SCAN's do, so it probably exaggerates differences between layers. The slab's free faces can set its gap. The melt's height is fixed by an assumed volume for each oxide, which the added thickness mostly repeats.", "note": "This is one small glass. Its step scatters from glass to glass by 0.6 to 1.2 V, depending on the layer, so only the mean of many is a prediction. A state's shares are of its weight inside VASP's PAW spheres, and another division would give other shares.", "zero_of_the_shifts": "The blank only adds HfO₂ to HfO₂, which should shift nothing, yet its vacuum step lies 0.26 ± 0.05 V from that of the stack with no layer, for an unknown cause. So the zero of these shifts is unsure by about that much, and those from the blank were mostly more negative than the measured ones.", "threshold_shift_of_all_cells_V": {"mean": -0.339, "standard_error": 0.062, "cells": 125, "mean_from_the_stack_with_no_layer": -0.072}, "r2SCAN": {"vacuum_step_hafnia_less_silica_eV": -2.21, "slab_gap_eV": 3.803, "highest_filled_state_shares": {"Si": 0.0, "O": 0.99, "Hf": 0.0, "Gd": 0.0, "Be": 0.0}, "lowest_empty_state_shares": {"Si": 0.01, "O": 0.17, "Hf": 0.5, "Gd": 0.33, "Be": 0.0}, "threshold_shift_V": 0.378, "largest_force_left_eV_per_angstrom": 0.062, "dopants": {"Be": {"effective_coordination_number": 2.84, "oxygen_bond_angstrom": 1.546, "share_of_its_oxygens_on_Si": 0.67, "share_of_its_oxygens_on_Hf": 0.17}, "Gd": {"effective_coordination_number": 4.84, "oxygen_bond_angstrom": 2.261, "share_of_its_oxygens_on_Si": 0.4, "share_of_its_oxygens_on_Hf": 0.6}}, "Si_O_Si_bridges": 41, "oxygens_on_one_Si": 14, "O_O_bonds": 0}, "structure_from_the_learned_potentials": {"cell_angstrom": [10.5, 10.5, 29.0], "elements": "Si O O O O Si O Si O O O O O O O O Si O O O O Si Si O Si Si Si Si O O O O O O O O O Si O O O Si Si O O O Si O Si Si Si Si O O Si O O O O O O O Si Si O O Si Si O Si O O Hf O O O Hf O O Hf O Hf Hf Hf O O O Hf Hf Hf O O O O O O O O O O O Hf O Hf Hf O O O Hf Hf O Hf O Hf O O O O O Hf Hf O O O O O Hf O O O O Hf Hf O Hf O O O O O O O Hf Hf O O O Gd Gd O Gd O O Be O O O Gd O Gd O Gd Be", "tags": "1111100110011010000000000111011101111111110010011001101101101011000000012121111111212112121212121221222211211111112122222122211122122111222212221111111111111111111", "positions_angstrom": [[2.659, 9.604, 10.91], [4.223, 4.538, 10.947], [7.528, 9.346, 14.108], [2.844, 8.007, 10.661], [3.975, 10.414, 10.41], [8.188, 0.898, 6.831], [1.486, 5.811, 5.182], [5.38, 6.662, 14.856], [1.663, 3.593, 10.841], [5.612, 6.841, 7.178], [10.018, 4.666, 8.441], [6.732, 3.6, 11.059], [8.325, 4.728, 12.861], [2.063, 1.444, 7.802], [8.877, 9.161, 10.328], [3.98, 1.221, 5.853], [5.26, 0.381, 6.424], [0.76, 6.857, 7.497], [5.217, 0.581, 8.024], [10.128, 4.132, 5.935], [8.543, 2.496, 7.158], [6.962, 6.324, 7.977], [1.515, 7.2, 6.091], [6.756, 0.891, 6.019], [4.861, 9.972, 9.133], [1.7, 6.892, 10.924], [8.088, 3.367, 11.951], [6.516, 9.333, 15.413], [9.312, 0.175, 5.857], [4.753, 5.475, 15.74], [6.258, 6.052, 11.76], [2.224, 5.902, 12.144], [3.102, 7.544, 6.305], [9.882, 9.448, 12.844], [4.626, 2.784, 16.217], [2.4, 9.674, 12.522], [6.276, 9.444, 9.746], [0.334, 2.62, 10.865], [1.476, 10.244, 10.002], [0.132, 1.814, 9.445], [6.278, 5.472, 9.236], [4.748, 4.268, 16.791], [1.259, 4.335, 5.895], [4.125, 8.691, 8.44], [1.626, 5.895, 9.677], [7.865, 5.227, 7.112], [2.407, 1.551, 6.172], [8.403, 7.326, 12.703], [7.427, 6.055, 12.852], [0.943, 5.465, 8.318], [9.067, 4.085, 7.19], [7.787, 9.172, 9.191], [6.06, 4.443, 17.802], [0.387, 9.993, 7.721], [8.894, 8.503, 13.683], [7.62, 9.727, 16.534], [1.448, 0.438, 5.476], [7.907, 2.155, 12.977], [2.894, 3.614, 13.194], [7.754, 7.709, 8.41], [9.39, 3.346, 11.003], [8.077, 10.421, 8.176], [5.808, 4.897, 10.686], [2.787, 4.354, 11.778], [0.643, 8.482, 5.538], [5.111, 9.277, 6.1], [0.287, 9.986, 6.098], [4.492, 8.036, 6.983], [2.027, 2.975, 5.438], [0.948, 0.635, 8.722], [1.867, 4.512, 7.398], [0.544, 1.697, 12.149], [8.454, 9.682, 22.28], [2.638, 9.747, 15.357], [4.573, 9.675, 23.766], [5.995, 2.8, 19.786], [10.202, 0.94, 19.68], [6.314, 0.955, 18.187], [8.849, 0.771, 18.237], [2.097, 6.278, 18.005], [5.601, 0.167, 15.207], [4.763, 7.877, 19.715], [0.619, 0.92, 23.377], [2.239, 9.608, 18.484], [7.339, 0.933, 21.996], [8.727, 6.284, 20.177], [6.825, 6.139, 14.36], [5.871, 0.928, 23.39], [7.398, 6.236, 18.661], [3.211, 6.166, 22.286], [3.418, 9.69, 20.14], [1.764, 9.668, 23.804], [5.953, 6.044, 19.969], [4.574, 6.17, 23.767], [6.265, 7.92, 18.321], [1.766, 6.165, 23.804], [3.652, 0.553, 17.887], [7.019, 6.182, 23.818], [1.769, 2.667, 23.803], [3.432, 6.145, 20.082], [4.624, 4.425, 21.802], [0.622, 7.918, 23.381], [4.62, 0.923, 21.805], [0.621, 4.418, 23.38], [3.762, 0.871, 15.916], [2.163, 1.879, 15.143], [4.576, 2.677, 23.759], [5.862, 9.731, 20.007], [7.56, 2.617, 18.374], [10.139, 7.92, 19.72], [1.844, 6.597, 15.886], [4.814, 1.04, 19.66], [8.408, 2.703, 16.465], [10.143, 4.438, 19.54], [9.866, 0.932, 21.793], [3.505, 2.663, 20.142], [9.871, 7.927, 21.797], [4.624, 7.918, 21.808], [9.824, 9.682, 23.751], [5.87, 4.428, 23.392], [8.457, 6.181, 22.285], [3.422, 7.92, 18.157], [7.342, 7.93, 22.0], [7.019, 2.679, 23.812], [7.016, 9.679, 23.809], [8.713, 9.613, 20.17], [4.645, 4.366, 19.727], [8.78, 7.914, 18.166], [2.093, 0.918, 21.989], [9.825, 6.176, 23.758], [8.745, 2.635, 20.102], [8.455, 2.682, 22.281], [3.21, 9.669, 22.287], [0.778, 9.679, 19.958], [7.331, 9.695, 18.652], [0.783, 6.184, 19.677], [9.868, 4.43, 21.796], [2.097, 7.917, 21.996], [7.341, 4.435, 22.001], [2.093, 4.418, 21.99], [0.526, 2.686, 19.025], [9.827, 2.678, 23.753], [5.872, 7.925, 23.394], [3.209, 2.67, 22.282], [9.919, 0.648, 15.272], [9.689, 7.891, 14.992], [8.544, 4.556, 18.333], [10.461, 5.663, 15.596], [0.982, 0.438, 13.651], [5.735, 7.988, 15.752], [7.853, 1.358, 14.876], [0.54, 4.88, 17.546], [4.372, 7.165, 13.754], [9.887, 8.752, 11.326], [0.864, 8.104, 17.929], [0.855, 0.399, 17.692], [3.544, 4.674, 17.874], [0.25, 2.377, 16.628], [0.615, 3.813, 14.89], [9.905, 9.432, 16.674], [0.376, 7.601, 11.389], [2.509, 7.917, 14.09], [1.947, 3.247, 14.313]]}, "structure_after_r2SCAN": {"cell_angstrom": [10.5, 10.5, 29.0], "elements": "Si O O O O Si O Si O O O O O O O O Si O O O O Si Si O Si Si Si Si O O O O O O O O O Si O O O Si Si O O O Si O Si Si Si Si O O Si O O O O O O O Si Si O O Si Si O Si O O Hf O O O Hf O O Hf O Hf Hf Hf O O O Hf Hf Hf O O O O O O O O O O O Hf O Hf Hf O O O Hf Hf O Hf O Hf O O O O O Hf Hf O O O O O Hf O O O O Hf Hf O Hf O O O O O O O Hf Hf O O O Gd Gd O Gd O O Be O O O Gd O Gd O Gd Be", "tags": "1111100110011010000000000111011101111111110010011001101101101011000000012121111111212112121212121221222211211111112122222122211122122111222212221111111111111111111", "positions_angstrom": [[2.653, 9.664, 10.934], [4.241, 4.51, 10.922], [7.355, 9.556, 14.064], [2.82, 8.05, 10.745], [3.986, 10.432, 10.414], [8.188, 0.898, 6.831], [1.486, 5.811, 5.182], [5.24, 6.777, 14.764], [1.726, 3.606, 10.722], [5.612, 6.841, 7.178], [10.018, 4.666, 8.441], [6.798, 3.695, 11.06], [8.351, 4.955, 12.801], [2.063, 1.444, 7.802], [8.929, 9.123, 10.289], [3.98, 1.221, 5.853], [5.26, 0.381, 6.424], [0.76, 6.857, 7.497], [5.217, 0.581, 8.024], [10.128, 4.132, 5.935], [8.543, 2.496, 7.158], [6.962, 6.324, 7.977], [1.515, 7.2, 6.091], [6.756, 0.891, 6.019], [4.861, 9.972, 9.133], [1.684, 6.916, 10.981], [8.175, 3.549, 11.928], [6.313, 9.492, 15.346], [9.312, 0.175, 5.857], [4.568, 5.601, 15.63], [6.168, 6.121, 11.716], [2.239, 5.868, 12.117], [3.102, 7.544, 6.305], [9.752, 9.588, 12.807], [4.421, 2.927, 16.214], [2.348, 9.83, 12.526], [6.285, 9.443, 9.745], [0.356, 2.701, 10.792], [1.475, 10.256, 9.998], [0.111, 1.824, 9.427], [6.27, 5.479, 9.216], [4.524, 4.438, 16.735], [1.259, 4.335, 5.895], [4.125, 8.691, 8.44], [1.513, 5.978, 9.705], [7.865, 5.227, 7.112], [2.407, 1.551, 6.172], [8.202, 7.541, 12.642], [7.332, 6.2, 12.801], [0.943, 5.465, 8.318], [9.067, 4.085, 7.19], [7.798, 9.169, 9.183], [5.818, 4.639, 17.755], [0.387, 9.993, 7.721], [8.707, 8.698, 13.635], [7.363, 9.893, 16.508], [1.448, 0.438, 5.476], [8.018, 2.371, 12.992], [2.864, 3.599, 13.154], [7.754, 7.709, 8.41], [9.47, 3.528, 10.976], [8.077, 10.421, 8.176], [5.802, 4.923, 10.659], [2.804, 4.34, 11.732], [0.643, 8.482, 5.538], [5.111, 9.277, 6.1], [0.287, 9.986, 6.098], [4.492, 8.036, 6.983], [2.027, 2.975, 5.438], [0.948, 0.635, 8.722], [1.867, 4.512, 7.398], [0.54, 1.824, 12.105], [8.216, 9.844, 22.213], [2.446, 9.883, 15.37], [4.336, 9.837, 23.699], [5.741, 2.986, 19.71], [9.958, 1.1, 19.624], [6.082, 1.126, 18.154], [8.607, 0.908, 18.194], [1.829, 6.451, 17.931], [5.356, 0.295, 15.146], [4.513, 8.039, 19.659], [0.382, 1.082, 23.31], [1.997, 9.767, 18.453], [7.101, 1.095, 21.93], [8.48, 6.456, 20.132], [6.693, 6.221, 14.301], [5.633, 1.09, 23.324], [7.15, 6.406, 18.622], [2.973, 6.328, 22.219], [3.162, 9.841, 20.098], [1.527, 9.83, 23.737], [5.703, 6.21, 19.915], [4.336, 6.332, 23.701], [6.013, 8.089, 18.292], [1.528, 6.327, 23.738], [3.42, 0.702, 17.866], [6.781, 6.344, 23.751], [1.531, 2.829, 23.737], [3.19, 6.3, 20.042], [4.386, 4.588, 21.736], [0.384, 8.081, 23.314], [4.382, 1.085, 21.738], [0.383, 4.58, 23.313], [3.568, 1.007, 15.902], [1.999, 2.023, 15.152], [4.339, 2.84, 23.692], [5.597, 9.904, 19.942], [7.327, 2.782, 18.341], [9.889, 8.077, 19.671], [1.609, 6.756, 15.861], [4.576, 1.216, 19.598], [8.208, 2.903, 16.468], [9.888, 4.619, 19.492], [9.629, 1.094, 21.726], [3.272, 2.836, 20.086], [9.633, 8.089, 21.73], [4.386, 8.08, 21.741], [9.586, 9.844, 23.684], [5.632, 4.59, 23.326], [8.219, 6.344, 22.219], [3.168, 8.071, 18.124], [7.104, 8.092, 21.933], [6.782, 2.841, 23.746], [6.778, 9.841, 23.743], [8.456, 9.768, 20.124], [4.393, 4.546, 19.666], [8.524, 8.073, 18.132], [1.855, 1.08, 21.922], [9.587, 6.338, 23.692], [8.489, 2.774, 20.056], [8.217, 2.844, 22.215], [2.972, 9.831, 22.22], [0.515, 9.834, 19.909], [7.077, 9.858, 18.612], [0.528, 6.344, 19.61], [9.63, 4.592, 21.73], [1.859, 8.079, 21.929], [7.103, 4.597, 21.935], [1.855, 4.58, 21.924], [0.272, 2.869, 19.021], [9.589, 2.84, 23.686], [5.634, 8.087, 23.328], [2.971, 2.832, 22.215], [9.704, 0.846, 15.255], [9.463, 8.071, 14.95], [8.274, 4.72, 18.332], [10.219, 5.796, 15.479], [0.838, 0.563, 13.649], [5.611, 8.096, 15.665], [7.634, 1.566, 14.86], [0.269, 5.036, 17.479], [4.248, 7.316, 13.662], [9.873, 8.768, 11.363], [0.629, 8.265, 17.904], [0.636, 0.588, 17.693], [3.305, 4.87, 17.793], [0.095, 2.577, 16.596], [0.54, 3.993, 14.789], [9.669, 9.605, 16.651], [0.424, 7.659, 11.622], [2.342, 8.035, 14.019], [1.856, 3.36, 14.256]]}, "run_times": ["melt and quench of 2 cells with the learned potential PET-MAD, 64 runs (163 atoms): 2,070 to 7,181 s each on 4 vCPUs (AMD EPYC, Intel Xeon).", "r²SCAN relaxation in VASP, 127 runs (163 atoms): 736 to 7,932 s each on 16 vCPUs (AMD EPYC, Intel Xeon).", "HSE06 single point in VASP, 4 runs (163 atoms): 1,262 to 3,246 s each on 16 vCPUs (AMD EPYC)."]}